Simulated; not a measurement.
{"formula": "Na6InBr8", "space_group": "Fm-3m", "property": "refractive index and optical absorption", "method": {"name": "r²SCAN+rVV10 by independent particles, moved to HSE06's gap, without excitons, local fields, phonons or spin–orbit coupling", "program": "dft", "known_error": "We have no test on magnets, and in our tests on 54 other crystals with direct gaps over 1.2 eV, it missed the refractive index measured below the gap by 3% on average."}, "notes": ["In a magnet one shift for all transitions is crude, and those within an ion's own shell, which colour many such crystals, are missing. Its magnetic order, with its orbitals, has less symmetry than the given structure, and so adds to any difference between polarisations. Domains, or warmth, would average that part out.", "Spin–orbit coupling, which is left out, may change the gap and this spectrum.", "The onsets share the error of HSE06's gap. We have no test on such magnets, and in our tests on 44 magnetic insulators of 3d metals HSE06 missed the measured gap by 0.7 eV on average.", "The remaining notes are on the crystal's structure and ground state.", "r²SCAN+rVV10 can choose the wrong magnetic order, or give one to a crystal that really has none."], "caution": "Some of these results are doubtful; see the notes after them.", "values": {"refractive_index_at_long_wavelengths": 2.05, "electronic_permittivity": 4.2, "refractive_index_at_589_nm": 1.78, "abbe_number": null, "onset_of_direct_absorption_at_1_per_μm_eV": 1.0, "onset_above_band_gap_eV": 0.37, "onset_of_direct_absorption_at_10_per_μm_eV": 1.0, "direct_absorption_at_589_nm_per_μm": 0, "efficiency_of_an_ideal_solar_cell_0.5_μm_thick_by_direct_absorption_percent": 3.8}, "structure": {"cell": {"a": 11.794}, "sites": [["Na", "24d", 0, 0.25, 0.25], ["In", "4a", 0, 0, 0], ["Br", "8c", 0.25, 0.25, 0.25], ["Br", "24e", 0.2471, 0, 0]], "relaxed_in": "r²SCAN+rVV10", "starting_structure": "a calculated one from the Alexandria database"}, "ground_state": {"method": "r²SCAN+rVV10", "program": "dft", "energy_above_hull_meV_per_atom": 40, "magnetic_order": "antiferromagnetic"}, "notes_on_the_results": {"notes": ["Every transition is moved up by 0.48 eV, which makes the least direct gap 1.00 eV, as in HSE06. The band gap in HSE06 is 0.62 eV, and without phonons nothing is absorbed between the two.", "The transition across r²SCAN+rVV10's least direct gap is weak: its Kane energy 2|p|²/m is 0.47 eV, as a mean over polarisations. No transition at that point up to 3.0 eV higher has a mean Kane energy of 1 eV. But absorption is strong just above that gap, so the transition across the least direct gap doesn't describe the edge.", "Up to 8 eV, the mean ε₂, smoothed by 0.1 eV, has peaks of 2.0 at 4.3 eV and 1.1 at 5.4 eV.", "The mean index rises by 0.1131 from 656 to 486 nm, for an Abbe number of 6.9, which doesn't count, since the crystal absorbs at or near those wavelengths.", "Sunlight (AM1.5G) offers 61.4 mA/cm² above the band gap of 0.62 eV, of which a film 500 nm thick on a mirror, with no reflection at its front, absorbs 13.3 by direct transitions. With only the radiative loss of a perfect absorber with that gap, a film's efficiency would be 3.8%. With so indirect a gap a real film also absorbs with a phonon's help, as silicon does, and could be far more efficient.", "The order of its spins splits polarisations that the given structure makes alike, so the spread of the onsets is unsure, and the birefringence may owe something to that order.", "The remaining notes are on the crystal's structure and ground state.", "In r²SCAN+rVV10, a gap as narrow as this crystal's is often half the real one, or less."]}, "run_times": {"this_property": ["HSE06 single point with band energies, 2 runs (30 atoms, 8 k-points, bands at 4 k-points, spin-polarised): 56 to 77 s each on 32 vCPUs (Intel Xeon).", "r²SCAN+rVV10 single point with independent-particle optics (30 atoms, 64 k-points, 269 bands, k·p interpolation between the k-points, spin-polarised): 3.1 min on 16 vCPUs (Intel Xeon).", "r²SCAN+rVV10 single point with independent-particle optics (30 atoms, 64 k-points, 1 k-point for the optics, 46 empty bands, spin-polarised): 57 s on 16 vCPUs (Intel Xeon).", "Together these used 2.3 vCPU-hours."]}}